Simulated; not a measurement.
{"series": "Wet etching of Si(GeH₃)₃–OH, with 3 further water molecules", "what_changes": "the etchant", "about": "These values are gathered from the members' own records, and the series may have further members that aren't given here. A pair of members is compared in the methods that have both. The methods disagree on it if two put it in opposite orders, each by more than any stated margin, and it's otherwise too close to tell if one is within that margin. Signs are counted likewise. A percentage is null where the mean size is within the margin. Agreement between methods doesn't show that they're right.", "quantities": [{"quantity": "the free-energy barrier at 25 °C, in kJ/mol, as the largest rise from the separate reactants, their complex or an intermediate", "methods_and_checks": ["Each cluster is a free molecule, whose name gives the bond that breaks after a dash, or as atoms 1 and 2 of its SMILES, and one step's rate isn't a film's etch rate. The functionals' values are def2-TZVPD single points by PySCF 2.15.1, in SMD water unless another continuum is named, on B3LYP-D4's structures, which a learned potential proposed, and with B3LYP-D4's vibrations. Any CCSD(T) is Psi4 1.11's DLPNO, with MP2's correction to the basis limit and ωB97M-V's solvation. The separate reactants are the cluster alone, and the etchant with its waters, each at 1 mol/L but for water, which is pure. Every method's barrier is along the path whose top is the lowest found by ωB97M-V, though it may start from a minimum beside that path, and every method's highest free energy is on that same path, which needn't be the lowest by the other methods. These calculations missed their check against measurements. ωB97M-V's barriers are 13 kJ/mol (17%) off on average for molecules in water, and order 49 of 53 clearly different pairs rightly, but its differences are about as far off as the measured ones are large. Against films' etch rates it's 27 kJ/mol (30%) off for Si, Ge and their compounds, and 44 (54%) too low for metals' oxides. It orders only 24 of 35 clear pairs of films rightly, and wrongly makes nitride faster than silica in dilute HF, and Ge slower than Si in H₂O₂.", {"for": ["OH⁻", "H₃O⁺ (hydrolysis)", "water, helped by H₃PO₄"], "about": "Water's own path also runs in such a bath, so a barrier above water's doesn't mean that this etchant slows the step."}, {"for": ["H₃O⁺ (hydrolysis)"], "about": "H₃O⁺ has to stay beside the bond, and one of its own few waters attacks, so its barrier is probably higher than in a bath. "}, {"for": ["HF with H₃O⁺"], "about": "The etchant's parts start together, and the cost of bringing them together from a dilute bath is left out."}], "members": [{"member": "water", "note": "Associative. Its record lists a doubt.", "ωB97M-V": 84.1, "PBE0-D3(BJ)": 79.2, "r²SCAN-D4": 72.4, "LC-ωPBE-D3(BJ)": 90.6, "ωB97M-V in C-PCM": 87.8}, {"member": "OH⁻", "note": "Associative.", "ωB97M-V": 54.0, "PBE0-D3(BJ)": 62.1, "r²SCAN-D4": 57.6, "ωB97M-V in C-PCM": 50.9}, {"member": "H₃O⁺ (hydrolysis)", "note": "Associative.", "PBE0-D3(BJ)": 67.4, "r²SCAN-D4": 71.3, "LC-ωPBE-D3(BJ)": 62.2, "ωB97M-V in C-PCM": 73.1}, {"member": "HF", "note": "Associative.", "ωB97M-V": 62.0, "PBE0-D3(BJ)": 63.6, "r²SCAN-D4": 54.8, "LC-ωPBE-D3(BJ)": 65.9, "ωB97M-V in C-PCM": 70.7}, {"member": "F⁻", "note": "Associative.", "ωB97M-V": 85.8, "PBE0-D3(BJ)": 88.2, "r²SCAN-D4": 78.5, "LC-ωPBE-D3(BJ)": 93.7, "ωB97M-V in C-PCM": 81.1}, {"member": "HF₂⁻", "note": "Associative.", "ωB97M-V": 59.2, "PBE0-D3(BJ)": 63.3, "r²SCAN-D4": 52.8, "LC-ωPBE-D3(BJ)": 62.2, "ωB97M-V in C-PCM": 57.7}, {"member": "HF with H₃O⁺", "note": "Associative. Its zero leaves out the coming together of HF and H₃O⁺ from a dilute bath, whose free energy is +21 kJ/mol by ωB97M-V at 1 mol/L, from three waters round each. Its record lists a doubt.", "ωB97M-V": 39.6, "PBE0-D3(BJ)": 51.2, "r²SCAN-D4": 54.6, "LC-ωPBE-D3(BJ)": 45.1, "ωB97M-V in C-PCM": 68.0}, {"member": "H₃PO₄", "note": "Direct.", "ωB97M-V": 67.8, "PBE0-D3(BJ)": 69.9, "r²SCAN-D4": 70.1, "LC-ωPBE-D3(BJ)": 63.6, "ωB97M-V in C-PCM": 73.5}, {"member": "water, helped by H₃PO₄", "note": "Associative.", "ωB97M-V": 76.6, "PBE0-D3(BJ)": 79.9, "r²SCAN-D4": 79.6, "LC-ωPBE-D3(BJ)": 73.5, "ωB97M-V in C-PCM": 88.4}]}, {"quantity": "the path's highest free energy above the separate reactants at 25 °C, in kJ/mol", "methods_and_checks": ["Each cluster is a free molecule, whose name gives the bond that breaks after a dash, or as atoms 1 and 2 of its SMILES, and one step's rate isn't a film's etch rate. The functionals' values are def2-TZVPD single points by PySCF 2.15.1, in SMD water unless another continuum is named, on B3LYP-D4's structures, which a learned potential proposed, and with B3LYP-D4's vibrations. Any CCSD(T) is Psi4 1.11's DLPNO, with MP2's correction to the basis limit and ωB97M-V's solvation. The separate reactants are the cluster alone, and the etchant with its waters, each at 1 mol/L but for water, which is pure. Every method's barrier is along the path whose top is the lowest found by ωB97M-V, though it may start from a minimum beside that path, and every method's highest free energy is on that same path, which needn't be the lowest by the other methods. These calculations missed their check against measurements. ωB97M-V's barriers are 13 kJ/mol (17%) off on average for molecules in water, and order 49 of 53 clearly different pairs rightly, but its differences are about as far off as the measured ones are large. Against films' etch rates it's 27 kJ/mol (30%) off for Si, Ge and their compounds, and 44 (54%) too low for metals' oxides. It orders only 24 of 35 clear pairs of films rightly, and wrongly makes nitride faster than silica in dilute HF, and Ge slower than Si in H₂O₂.", {"for": ["OH⁻", "H₃O⁺ (hydrolysis)", "water, helped by H₃PO₄"], "about": "Water's own path also runs in such a bath, so a barrier above water's doesn't mean that this etchant slows the step."}, {"for": ["H₃O⁺ (hydrolysis)"], "about": "H₃O⁺ has to stay beside the bond, and one of its own few waters attacks, so its barrier is probably higher than in a bath. "}, {"for": ["HF with H₃O⁺"], "about": "The etchant's parts start together, and the cost of bringing them together from a dilute bath is left out."}], "members": [{"member": "water", "ωB97M-V": 84.1, "PBE0-D3(BJ)": 79.2, "r²SCAN-D4": 72.4, "LC-ωPBE-D3(BJ)": 90.6, "ωB97M-V in C-PCM": 87.8}, {"member": "OH⁻", "ωB97M-V": 38.4, "r²SCAN-D4": 36.3, "ωB97M-V in C-PCM": 33.6}, {"member": "H₃O⁺ (hydrolysis)", "PBE0-D3(BJ)": 67.4, "r²SCAN-D4": 71.3, "LC-ωPBE-D3(BJ)": 62.2, "ωB97M-V in C-PCM": 73.1}, {"member": "HF", "ωB97M-V": 62.0, "PBE0-D3(BJ)": 63.6, "r²SCAN-D4": 54.8, "LC-ωPBE-D3(BJ)": 65.9, "ωB97M-V in C-PCM": 70.7}, {"member": "F⁻", "ωB97M-V": 85.8, "PBE0-D3(BJ)": 88.2, "r²SCAN-D4": 78.5, "LC-ωPBE-D3(BJ)": 93.7, "ωB97M-V in C-PCM": 81.1}, {"member": "HF₂⁻", "ωB97M-V": 59.2, "PBE0-D3(BJ)": 63.3, "r²SCAN-D4": 52.8, "LC-ωPBE-D3(BJ)": 62.2, "ωB97M-V in C-PCM": 57.7}, {"member": "HF with H₃O⁺", "ωB97M-V": 39.6, "PBE0-D3(BJ)": 51.2, "r²SCAN-D4": 54.6, "LC-ωPBE-D3(BJ)": 45.1, "ωB97M-V in C-PCM": 68.0}, {"member": "H₃PO₄", "ωB97M-V": 67.8, "PBE0-D3(BJ)": 69.9, "r²SCAN-D4": 70.1, "LC-ωPBE-D3(BJ)": 63.6, "ωB97M-V in C-PCM": 73.5}, {"member": "water, helped by H₃PO₄", "ωB97M-V": 76.6, "PBE0-D3(BJ)": 79.9, "r²SCAN-D4": 79.6, "LC-ωPBE-D3(BJ)": 73.5, "ωB97M-V in C-PCM": 88.4}]}, {"quantity": "the free energy of the whole reaction with the neutral reagent, between separate molecules with no explicit water at 25 °C, in kJ/mol", "methods_and_checks": ["Each cluster is a free molecule, whose name gives the bond that breaks after a dash, or as atoms 1 and 2 of its SMILES, and one step's rate isn't a film's etch rate. The functionals' values are def2-TZVPD single points by PySCF 2.15.1, in SMD water unless another continuum is named, on B3LYP-D4's structures, which a learned potential proposed, and with B3LYP-D4's vibrations. Any CCSD(T) is Psi4 1.11's DLPNO, with MP2's correction to the basis limit and ωB97M-V's solvation. The separate reactants are the cluster alone, and the etchant with its waters, each at 1 mol/L but for water, which is pure.", "Against eight measured equilibria, ωB97M-V's net reactions are 28 kJ/mol (109%) too favourable for the four in which HF replaces a borate's OH, and 6 (47%) off on average for the rest.", {"for": ["HF"], "about": "Against the NBS tables (Wagman et al., J. Phys. Chem. Ref. Data 11, Suppl. 2, 1982), ωB97M-V in SMD hydrates a lone HF 14 kJ/mol (43%) too weakly, and a water 4 kJ/mol (16%) too strongly, which by itself makes the side with HF too high."}], "members": [{"member": "HF", "ωB97M-V": -31.9, "PBE0-D3(BJ)": -29.2, "r²SCAN-D4": -32.4, "LC-ωPBE-D3(BJ)": -30.2, "CCSD(T)": -30.8, "ωB97M-V in C-PCM": -26.6}, {"member": "H₃PO₄", "ωB97M-V": 1.7, "PBE0-D3(BJ)": 0.9, "r²SCAN-D4": 6.3, "LC-ωPBE-D3(BJ)": -3.6, "CCSD(T)": 0.3, "ωB97M-V in C-PCM": 11.8}], "agreement": {"margin": 4.0, "all methods": {"on_each_member's_sign": {"agree": 1, "disagree": 0, "too_close_to_tell": 1}, "on_each_pair's_order": {"agree": 1, "disagree": 0}}, "PBE0-D3(BJ) against ωB97M-V": {"on_each_member's_sign": {"agree": 1, "disagree": 0, "too_close_to_tell": 1}, "on_each_pair's_order": {"agree": 1, "disagree": 0}, "mean_difference": 0.95, "mean_absolute_difference_as_percent_of_the_mean_size": 10.4, "mean_absolute_difference_in_changes_between_members_as_percent_of_their_mean_size": 10.4}, "r²SCAN-D4 against ωB97M-V": {"on_each_member's_sign": {"agree": 1, "disagree": 0, "too_close_to_tell": 1}, "on_each_pair's_order": {"agree": 1, "disagree": 0}, "mean_difference": 2.05, "mean_absolute_difference_as_percent_of_the_mean_size": 15.2, "mean_absolute_difference_in_changes_between_members_as_percent_of_their_mean_size": 15.2}, "LC-ωPBE-D3(BJ) against ωB97M-V": {"on_each_member's_sign": {"agree": 1, "disagree": 0, "too_close_to_tell": 1}, "on_each_pair's_order": {"agree": 1, "disagree": 0}, "mean_difference": -1.8, "mean_absolute_difference_as_percent_of_the_mean_size": 20.8, "mean_absolute_difference_in_changes_between_members_as_percent_of_their_mean_size": 20.8}, "CCSD(T) against ωB97M-V": {"on_each_member's_sign": {"agree": 1, "disagree": 0, "too_close_to_tell": 1}, "on_each_pair's_order": {"agree": 1, "disagree": 0}, "mean_difference": -0.15, "mean_absolute_difference_as_percent_of_the_mean_size": 7.4, "mean_absolute_difference_in_changes_between_members_as_percent_of_their_mean_size": 7.4}, "ωB97M-V in C-PCM against ωB97M-V": {"on_each_member's_sign": {"agree": 1, "disagree": 0, "too_close_to_tell": 1}, "on_each_pair's_order": {"agree": 1, "disagree": 0}, "mean_difference": 7.7, "mean_absolute_difference_as_percent_of_the_mean_size": 45.8, "mean_absolute_difference_in_changes_between_members_as_percent_of_their_mean_size": 14.3}}}]}